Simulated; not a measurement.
{"fragment": "Mo((CH3)3CN)2(N(CH3)2)", "formula": "MoC10H24N3", "face": "Mo(111)", "about": "Part of a network of reactions for the thermal atomic layer deposition of Mo on itself. The slab was cut from the crystal at rev-vdW-DF2's lattice (a = 3.149 Å), and is 9.7 Å thick, with its lowest 50% of atoms held. In rev-vdW-DF2 its surface energy is 8% above that of the lowest face that was tried, (110). In rev-vdW-DF2's tests of this slab with Cl, CO and an adatom, a finer k-mesh than the energies' moved an energy of adsorption by up to 0.03 eV (1.5%), a wider cell (where the site was the same) by 0.010 eV (0.6%), and more held layers by 0.06 eV (3.7%), where the percentages are of those energies' mean size.", "method": "Plane-wave PAW DFT. rev-vdW-DF2 made the structures and vibrations, from starts that learned potentials proposed, and r²SCAN+rVV10, optB88-vdW and RPBE are single points on those structures. optB88-vdW is close kin to rev-vdW-DF2, so their agreement shows little, and RPBE has no dispersion, so it binds large fragments too weakly. A star marks what is adsorbed. Each fragment is alone in its cell on a clean face, where a film that grows is crowded and rough. Energies are electronic, with no zero-point energy unless they say so. The slab is Mo108, with its lowest 54 atoms held, in a cell of 1.55 nm² by 27.5 Å, with a dipole correction. Its k-mesh is 2×2 shifted for structures and 2×2 shifted for energies, which are extrapolated from a Gaussian smearing of 0.2 eV. Each energy had a search for lower electronic states. rev-vdW-DF2's also tested for a magnet, and the other methods have spin only where it found one. Free molecules and solids were relaxed in rev-vdW-DF2 too, in cells and meshes of their own, and each method has one cutoff for them and the slab. Atoms count as bonded within 1.22 times the sum of their covalent radii plus 0.1 Å, and hollows of different stacking aren't told apart. Wavenumbers are with the slab held still, so by the reduced mass the stretch of a bond to one of its atoms is too low, by up to about half where that atom is much the lighter.", "search": "The learned potential PET-MAD relaxed 112 starts, which were made by docking it at random sites. It then tried 96 changes to the lowest. Another learned potential relaxed 144 more starts. DFT relaxed 4 of the proposed structures.", "known_errors": ["Against 9 binding energies of H, O and small molecules on Ru, Rh and Ir, derived from measurements, the mean absolute error was 0.33 eV (29% of the mean size) in rev-vdW-DF2, 0.49 (43%) in r²SCAN+rVV10, 0.33 (29%) in optB88-vdW and 0.29 (25%) in RPBE. In rev-vdW-DF2, all of them were too strong. RPBE's error is mostly that of NH₃ and two alkanes, which it binds too weakly or not at all. In rev-vdW-DF2, 7 differences between them of over 0.2 eV (0.61 on average) were 25% off, and 100% had the right sign. So rev-vdW-DF2 missed our pass mark (0.2 eV and 25%, with differences under 50% off and 85% right in sign). Trends between faces are barely tested. No measured case had a halogen, a precursor or a large ligand, or was on Mo or a compound.", "In all 26 whole reactions that were checked against tabulated enthalpies (of metal halides, carbonyls and RuO₄), all four methods put the way from the gaseous precursor to the film too far uphill, by a mean 1.6 to 1.9 eV a molecule (47% to 57% of the mean size). Their spread doesn't show this error, and how it's shared among the steps is unknown.", "A random 75 early fragments were searched again, about three times as hard and from another seed. In rev-vdW-DF2 that found a state over 0.1 eV lower (3% of a mean formation energy) in 6 of them, by at most 0.8 eV. The larger ones among them had had about 50 to 65 starts on PET-MAD, where later ones have 112."], "first_starts_that_became_something_else_on_PET-MAD": {"Mo((CH3)3CN)2* + N(CH3)2*": 3, "Mo((CH3)3CN)(N(CH3)2)* + (CH3)3CN*": 1}, "formation_energy_eV": {"reaction": "Mo(solid) + 10 CH4(g) + 3 NH3(g) → Mo((CH3)3CN)2(N(CH3)2)* + 12.5 H2(g)", "rev-vdW-DF2": 3.44, "r²SCAN+rVV10": 4.05, "optB88-vdW": 3.11, "RPBE": 8.29, "range": "5.18 eV, 110% of their mean size (0.94 eV without RPBE)", "signs": "agree"}, "in_rev-vdW-DF2": {"bonded": "Mo to 7 Mo; N to 2 Mo; N to 1 Mo (×2)", "bonds_to_the_slab_Å": {"Mo1–Mo(s)": [2.6, 2.75, 2.91, 3.06, 3.07, 3.09, 3.45], "N15–Mo(s)": [2.08, 2.19], "N29–Mo(s)": [2.0], "N34–Mo(s)": [2.16]}, "own_bonds_Å": {"C2–C6": 1.53, "C6–C7": 1.54, "C6–C11": 1.53, "Mo1–N15": 2.03, "C6–N15": 1.5, "C16–C20": 1.54, "C20–C21": 1.54, "C20–C25": 1.54, "Mo1–N29": 2.0, "C20–N29": 1.48, "Mo1–N34": 2.17, "C30–N34": 1.48, "N34–C35": 1.48}, "bader_charge_e": -1.23, "bader_charges_e": {"Mo1": 1.1, "C2": -0.01, "C6": 0.33, "C7": 0.01, "C11": 0.02, "N15": -1.22, "C16": 0.0, "C20": 0.35, "C21": 0.01, "C25": 0.03, "N29": -1.13, "C30": 0.29, "N34": -1.11, "C35": 0.29}, "work_function_eV": {"clean": 4.27, "with_it": 3.49}, "d_band_centre_of_the_bonded_atoms_when_clean_eV": -0.17, "largest_move_of_a_slab_atom_Å": 0.25, "wavenumbers_cm-1": "48 65 77 83 98 111 115 122 137 152 165 170 191 197 203 211 221 227 241 249 256 259 268 281 284 288 295 318 365 380 382 392 403 472 479 482 503 516 560 588 764 771 878 884 885 887 894 899 921 926 938 995 1000 1001 1007 1010 1060 1092 1112 1141 1147 1178 1189 1190 1194 1205 1326 1328 1335 1338 1363 1363 1374 1382 1396 1405 1406 1408 1416 1417 1423 1426 1429 1431 1438 1439 1441 1443 1450 1464 2815 2878 2881 2889 2902 2910 2927 2931 2939 2944 2950 2970 2975 2980 2982 2991 2994 2996 3005 3011 3015 3029 3043 3060", "poses_and_their_eV_above_it_on_the_structures_mesh": [["Mo to 7 Mo; N to 2 Mo; N to 1 Mo (×2)", 0.0], ["Mo to 7 Mo; N to 1 Mo (×2); N to 2 Mo", 0.0], ["Mo to 7 Mo; H to 1 Mo; N to 2 Mo (×2); N to 1 Mo; C to 1 Mo", 0.01], ["Mo to 7 Mo; N to 2 Mo (×2); C to 1 Mo; N to 1 Mo", 0.01]], "structure_Å": "Mo1 0.00 0.00 1.25; C2 1.55 -3.85 2.63; H3 2.29 -4.17 1.88; H4 0.59 -4.32 2.38; H5 1.87 -4.23 3.62; C6 1.44 -2.32 2.67; C7 0.40 -1.96 3.75; H8 0.22 -0.88 3.78; H9 -0.55 -2.47 3.54; H10 0.74 -2.27 4.75; C11 2.80 -1.73 3.01; H12 2.79 -0.64 2.94; H13 3.14 -2.04 4.01; H14 3.57 -2.08 2.29; N15 0.96 -1.79 1.36; C16 3.32 2.09 3.29; H17 3.75 1.08 3.36; H18 3.72 2.56 2.37; H19 3.65 2.68 4.15; C20 1.78 2.05 3.24; C21 1.29 3.50 3.11; H22 1.69 4.11 3.93; H23 1.64 3.93 2.15; H24 0.19 3.57 3.14; C25 1.27 1.44 4.55; H26 0.18 1.30 4.54; H27 1.52 2.11 5.40; H28 1.74 0.47 4.75; N29 1.33 1.26 2.07; C30 -1.97 2.12 2.81; H31 -1.51 2.13 3.82; H32 -3.04 2.35 2.93; H33 -1.51 2.91 2.20; N34 -1.80 0.80 2.16; C35 -2.55 -0.19 2.96; H36 -2.19 -0.20 4.01; H37 -2.43 -1.20 2.52; H38 -3.63 0.05 2.97; Mo(s) -0.19 -0.18 -1.48; Mo(s) -2.45 -1.48 -0.68; Mo(s) -0.23 2.38 -0.71; Mo(s) 1.99 -1.47 -0.55; Mo(s) -2.46 1.06 0.12; Mo(s) -0.31 -2.81 0.05; Mo(s) 2.02 1.24 0.20"}, "run_times": ["a search for a fragment's poses with the learned potential PET-MAD (146 atoms): 1,056 s on 16 vCPUs (Intel Xeon).", "relaxations with a learned potential, and not DFT (146 atoms): 22 s on one shared H100.", "rev-vdW-DF2 relaxation of a slab, 5 runs (108 to 146 atoms): 110 to 1,851 s each on 16 vCPUs (AMD EPYC, Intel Xeon).", "rev-vdW-DF2 single point on a slab, with a search for lower electronic states, 4 runs (108 to 146 atoms): 54 to 1,674 s each on 16 vCPUs (AMD EPYC, Intel Xeon).", "r²SCAN+rVV10 single point on a slab, with a search for lower electronic states, 2 runs (108 to 146 atoms): 289 to 330 s each on 16 vCPUs (AMD EPYC, Intel Xeon).", "optB88-vdW single point on a slab, with a search for lower electronic states, 2 runs (108 to 146 atoms): 64 to 100 s each on 16 vCPUs (AMD EPYC).", "RPBE single point on a slab, with a search for lower electronic states, 2 runs (108 to 146 atoms): 70 to 183 s each on 16 vCPUs (AMD EPYC, Intel Xeon).", "rev-vdW-DF2 force constants of an adsorbate by finite differences in the DFT code, 7 runs (146 atoms): 1,515 to 6,184 s each on 16 vCPUs (AMD EPYC, Intel Xeon)."]}